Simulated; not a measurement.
{"formula": "Bi14Mo5O36", "space_group": "C2", "property": "elastic stiffness", "method": {"name": "r²SCAN, from the stresses under strains of about 1% with the atoms relaxed, at 0 K", "program": "dft", "known_error": "In our tests of r²SCAN on semiconductors and insulators without moments, the bulk modulus was typically 6% from the measured one (167 crystals), and the shear modulus 4%, mostly too high (57)."}, "notes": ["The constants are the independent ones, in Voigt's notation, with x along a and y in the plane of a and b.", "The first three moduli are a polycrystal's, as Hill's means of Reuss's and Voigt's bounds, and they give the sound speeds and the Debye temperature. The hydrostatic bulk modulus is a single crystal's, in the limit of zero pressure. The minimum conductivity is Cahill's estimate of what vibrations alone would carry in the same solid fully disordered, at high temperature, and isn't the crystal's.", "An elastically stable crystal can still have unstable vibrations.", "The values leave out spin–orbit coupling."], "structure": {"cell": {"a": 34.482, "b": 5.665, "c": 8.664, "beta": 99.48}, "sites": [["Bi", "4c", 0.0263, 0, 0.327], ["Bi", "4c", 0.0518, 0.5, 0.6067], ["Bi", "4c", 0.1049, 0.4772, 0.2676], ["Bi", "4c", 0.1301, 0.9735, 0.557], ["Bi", "4c", 0.1805, 0.0077, 0.2252], ["Bi", "4c", 0.2101, 0.5616, 0.5322], ["Bi", "4c", 0.2414, 0.0032, 0.8111], ["Mo", "2a", 0, 0.4906, 0], ["Mo", "4c", 0.0813, 0.9862, 0.94], ["Mo", "4c", 0.1611, 0.5157, 0.9007], ["O", "2b", 0, 0.2136, 0.5], ["O", "2b", 0, 0.7106, 0.5], ["O", "4c", 0.0137, 0.3199, 0.8451], ["O", "4c", 0.0393, 0.6707, 0.0896], ["O", "4c", 0.0451, 0.8552, 0.7942], ["O", "4c", 0.0683, 0.1389, 0.1049], ["O", "4c", 0.0733, 0.2666, 0.4287], ["O", "4c", 0.0764, 0.7555, 0.4466], ["O", "4c", 0.1052, 0.1895, 0.8351], ["O", "4c", 0.1181, 0.7768, 0.0165], ["O", "4c", 0.1282, 0.6139, 0.7291], ["O", "4c", 0.1497, 0.2128, 0.3777], ["O", "4c", 0.1525, 0.7272, 0.3924], ["O", "4c", 0.1559, 0.3711, 0.0839], ["O", "4c", 0.1918, 0.3157, 0.819], ["O", "4c", 0.195, 0.7467, 0.9577], ["O", "4c", 0.198, 0.9095, 0.6251], ["O", "4c", 0.2317, 0.7313, 0.3422], ["O", "4c", 0.2329, 0.2142, 0.3064]], "relaxed_in": "r²SCAN", "starting_structure": "a calculated one from the Materials Project"}, "values": {"bulk_modulus_GPa": 73.3, "shear_modulus_GPa": 33.3, "young_modulus_GPa": 86.8, "poisson_ratio": 0.3, "elastically_stable": true, "elastic_constants_GPa": {"C11": 131, "C12": 37.7, "C13": 55.9, "C22": 120, "C23": 53.5, "C33": 116, "C44": 40.5, "C55": 36.7, "C66": 21.7, "C15": 7.0, "C25": 2.7, "C35": 2.2, "C46": 2.5}, "density_g_per_cm3": 7.92, "hydrostatic_bulk_modulus_GPa": 73.0, "bulk_modulus_bounds_GPa": [73.0, 73.6], "shear_modulus_bounds_GPa": [32.1, 34.5], "universal_anisotropy_index": 0.38, "bulk_over_shear_modulus": 2.2, "young_moduli_along_x_y_z_GPa": [102, 94.0, 79.7], "linear_compressibilities_along_x_y_z_per_TPa": [4.47, 5.13, 4.12], "longitudinal_sound_speed_km_per_s": 3.85, "transverse_sound_speed_km_per_s": 2.05, "mean_sound_speed_km_per_s": 2.29, "debye_temperature_K": 276, "minimum_lattice_thermal_conductivity_W_per_m_K": 0.72}, "ground_state": {"method": "r²SCAN", "program": "dft", "energy_above_hull_meV_per_atom": 1, "magnetic_order": "none"}, "notes_on_the_results": {"notes": ["The remaining notes are on the crystal's structure and ground state.", "Without spin–orbit coupling, a wide gap in r²SCAN of an oxide of Bi is typically within about 10% of the measured edge of absorption."]}, "run_times": {"this_property": ["r²SCAN relaxation in a fixed cell for the elastic constants, 9 runs (55 atoms, 25 k-points): from 30 s (1 step) to 6.3 min (12 steps) on 16 vCPUs (AMD EPYC), summing to 32 min."]}}